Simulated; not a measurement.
{"formula": "IrHgIn3", "space_group": "Pm-3m", "property": "relaxed structure and formation energy", "method": {"name": "r²SCAN", "program": "dft", "known_error": "On alloys and other crystals with few anions or none in our tests, it missed measured formation enthalpies by 0.05 eV per atom and volumes by 1.5% on average. Its competing phases and elements may have used any of our builds. Put on one zero, their energies agreed within 0.13 meV per atom in nine of ten, but about one magnetic run in fifty ended in another state."}, "notes": ["A learned potential took the relaxation's first steps, and DFT finished it. No distortion of lower symmetry was looked for, except any that an order of spins or orbitals brings, so the crystal may be unstable against one.", "The values with spin–orbit coupling rest on a further run, with no atom moved. All the others leave it out.", "The hull is built from a list of measured and predicted phases of these elements, in the same method. Most of those were relaxed by a learned potential and then loosely by DFT, which in a few left the potential's cell as it was.", "In our tests the cohesive energies of 22 transition metals missed by 0.4 eV per atom on average, and a compound carries its elements' errors in proportion.", "The states at the Fermi level are averaged over about 0.1 eV.", "Our list of phases has no other structure of this formula, so none was compared."], "values": {"formation_energy_eV_per_atom": -0.216, "energy_above_hull_meV_per_atom": 0, "cohesive_energy_eV_per_atom": 3.17, "band_gap_eV": 0.0, "states_at_fermi_level_per_eV_per_atom": 0.24, "unenhanced_sommerfeld_coefficient_mJ_per_K2_per_mol_of_atoms": 0.57, "density_g_per_cm3": 8.87, "volume_Å3_per_atom": 27.61, "magnetic_order": "none", "formation_energy_with_spin_orbit_eV_per_atom": -0.206, "band_gap_with_spin_orbit_eV": 0.0, "states_at_fermi_level_with_spin_orbit_per_eV_per_atom": 0.23, "dimensions_of_bonding": 3, "is_polar": false, "nearest_neighbours_Å": {"Ir–In": 2.58, "Hg–In": 3.65}, "neighbours": {"Ir": "6 In at 2.58 Å [octahedron]", "Hg": "12 In at 3.65 Å [cuboctahedron]", "In": "2 Ir at 2.58 Å (180° apart)"}, "shortest_distances_of_other_pairs_Å": {"In–In": 3.65}, "lowest_mixture_of_other_formulas": [{"formula": "IrIn3", "space_group": "Pnma", "share_of_atoms": 0.8, "formation_energy_eV_per_atom": -0.269, "structure_is_from": "the Materials Project"}, {"formula": "Hg", "share_of_atoms": 0.2}], "energy_above_that_mixture_meV_per_atom": -1}, "structure": {"cell": {"a": 5.169}, "sites": [["Ir", "1a", 0, 0, 0], ["Hg", "1b", 0.5, 0.5, 0.5], ["In", "3d", 0.5, 0, 0]], "relaxed_in": "r²SCAN", "before_relaxation": {"source": "a calculated one from the Open Quantum Materials Database", "space_group": "Pm-3m", "cell": {"a": 5.206}, "sites": [["Ir", "1a", 0, 0, 0], ["Hg", "1b", 0.5, 0.5, 0.5], ["In", "3d", 0.5, 0, 0]]}}, "notes_on_the_results": {"notes": ["The formation energy is relative to fcc Ir, solid Hg and tetragonal In.", "The relaxed crystal is itself among the listed phases, one from OQMD.", "No lower state came from starting with parallel spins.", "Its electrons could fill whole bands, but these overlap the next by at least 0.76 eV."]}, "run_times": {"relaxation_and_ground_state": ["The learned potential PET-MAD, first guess at the structure, which DFT may not use (5 atoms): 12 s on 4 vCPUs (AMD EPYC).", "r²SCAN single point, 4 runs (5 atoms): from 4 s to 11 s (both of those: 256 k-points, spin-polarised, light settings) on 4 vCPUs (Intel Xeon), summing to 31 s.", "r²SCAN relaxation, 2 runs (5 atoms, 4 steps): 8 s (7×7×7 k-mesh) and 19 s (686 k-points) on 4 vCPUs (Intel Xeon).", "r²SCAN single point with band energies (5 atoms, 500 k-points, bands at 78 k-points): 12 s on 4 vCPUs (Intel Xeon).", "r²SCAN single point with density of states (5 atoms, 128 k-points, 1,024-point k-mesh for the density of states): 6 s on 4 vCPUs (AMD EPYC 9R45).", "r²SCAN+SOC single point with density of states (5 atoms, 128 k-points, 1,024-point k-mesh for the density of states): 17 s on 4 vCPUs (Intel Xeon 6975P-C).", "Together these used 7.0 vCPU-minutes."]}}